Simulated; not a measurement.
{"formula": "Ca2MgAg5", "space_group": "I4/mmm", "property": "optical response and colour of a metal", "method": {"name": "r²SCAN", "program": "dft", "known_error": "In our tests on 21 metals, its reflectance near 633 nm missed the measured one by 4 percentage points in the median, but by 19 to 28 in copper, TiN and AuAl₂, and in an earlier test by 38 in VN."}, "notes": ["The spectrum is that of independent particles, without local fields or spin–orbit coupling. The free electrons' damping isn't calculated, but taken as 0.1 eV. The transitions between bands are smeared by 0.1 eV, and their lifetimes, which would smooth peaks and dips, are left out.", "A reflectance is a flat surface's at normal incidence, and the colour is that of its mirror reflection in daylight. They and ε are means over polarisations. The film is free-standing and has that mean ε, and the sunlight is AM1.5G. The sphere is far smaller than the wavelength, and a value for a range is a mean over photon energy. The dip is the lowest clear local minimum from 390 to 750 nm, and its place is only rough.", "r²SCAN puts the filled d bands of Ag too high, so any transitions from them begin too low, in a true metal by some tenths of an eV.", "The lowest plasmon is taken as the first energy at which ε₁ rises through zero with an ε₂ under 2, or under 5 if that zero is sharp. The strongest peak of energy loss can lie far higher."], "structure": {"cell": {"a": 5.003, "c": 13.536}, "sites": [["Ca", "4e", 0, 0, 0.2568], ["Mg", "2a", 0, 0, 0], ["Ag", "2b", 0, 0, 0.5], ["Ag", "8g", 0, 0.5, 0.1067]], "relaxed_in": "r²SCAN", "starting_structure": "a calculated one from the Alexandria database"}, "values": {"unscreened_plasma_energy_of_free_electrons_eV": 5.84, "least_unscreened_plasma_energy_over_polarisations_eV": 5.75, "polarisation_of_plasmon_and_onset": "none, as they are those of the mean ε", "lowest_plasmon_eV": 7.91, "interband_onset_eV": null, "reflectance_percent": {"450 nm": 69, "550 nm": 60, "633 nm": 65, "650 nm": 68}, "permittivity_at_633_nm": {"ε1": -9.1, "ε2": 9.4}, "dip_in_reflectance": {"wavelength_nm": 540, "reflectance_percent": 60}, "interband_ε2": {"0.5 eV": 74, "0.75 eV": 45, "1 eV": 25, "1.25 eV": 17, "1.5 eV": 13, "2 eV": 9.2, "3 eV": 4.6, "5 eV": 3.1}, "plasmonic_quality_−ε1/ε2_at_633_nm": 0.97, "colour_CIELAB": {"L*": 83, "a*": 3, "b*": -5, "C*": 6}, "sunlight_absorbed_by_an_opaque_piece_percent": 26, "daylight_through_a_10_nm_film_percent": 36, "width_of_hyperbolic_range_eV": 0.0, "absorption_of_a_small_sphere_in_water_um2_per_um3": {"400 to 700 nm": 26, "700 to 1350 nm": 4.0}, "mean_interband_ε2_from_800_to_2500_nm": 33}, "ground_state": {"method": "r²SCAN", "program": "dft", "energy_above_hull_meV_per_atom": 79, "magnetic_order": "none"}, "notes_on_the_results": {"notes": ["The free electrons' plasma energy is 5.84 eV (5.8 across c and 6.0 along c). With the transitions between bands, the lowest plasmon lies at 7.91 eV, where the mean ε₁ rises through zero and ε₂, with the free electrons' part, is 1.9.", "The mean ε₂ of the transitions between bands is already over 1 at 0.3 eV, the lowest energy that is looked at, so no onset is given. A clear window, in which it stays under 1 just above the plasmon, is looked for only where the plasmon lies under 5 eV.", "At 633 nm, by axis, ε is −6.7 + 8.6i across c and −14 + 11i along c. Depending on the polarisation, it reflects 61% across c and 75% along c, a contrast of 14 points.", "Between 0.5 and 5 eV, a small sphere of it in water absorbs with its most prominent peak at 3.51 eV, where its cross-section for each volume is 125 μm² per μm³ and ε is −3.3 + 2.0i for the polarisation that absorbs most. The sphere's plasmon needs ε₁ near −3.5 and a small ε₂.", "From 5.57 eV to 7.39 eV, ε₁ is negative for one polarisation and positive for another, and that is the widest of several such stretches. But to count as hyperbolic it has to be larger in size than ε₂ in both, and no such range is 0.05 eV wide. Within that stretch it comes nearest at 6.88 eV, where ε is −0.52 + 2.2i across c and 0.38 + 2.6i along c."]}, "run_times": {"this_property": ["r²SCAN single point with independent-particle optics (8 atoms, 392 k-points, 196-point k-mesh for the optics, 124 bands, k·p interpolation between the k-points): 53 s on 4 vCPUs (AMD EPYC)."]}}